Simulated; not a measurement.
{"formula": "SrAg2GeSe2S2", "space_group": "C2", "property": "orbital make-up of the electronic states", "method": {"name": "r²SCAN, with Löwdin's projections of the states", "program": "our DFT code", "known_error": "In our tests on 61 crystals, our DFT code and VASP agreed within 0.05 eV on a centre and 1 point on a share nine times in ten, but another choice of orbitals often changes a share by 10 to 60% of itself, and typically moves a centre by 0.1 eV, or by 0.3 for an early metal's d and 0.7 for a metal's p."}, "notes": ["Our DFT code projects the states on free atoms' orbitals, made orthogonal by Löwdin's method, and our own script averages over energy, so counts and shares are approximate.", "A shell's centre is the mean energy of the middle 80% of its filled states, over all its element's atoms, and its marks are the means around their 10% and 90% points. Its count includes its share of the bonds, so a formally empty shell has one too.", "The shares of the highest filled and the lowest empty state are means over any states that are degenerate with them. Those within 0.3 eV can differ, since a flatter band nearby can outweigh that state.", "The rest of the states lies in shells that aren't named, such as most elements' outer s, or in no orbital, as between the atoms. At the lowest empty state it is so large that the named shells are a poor description. Most metals' empty p shells aren't projected on, so their neighbours' counts and shares take in part of that weight.", "The empty d shell of Sr is projected on for the shares, and not for the counts.", "The d shell of Sr is wide enough to take in part of the neighbours' states, so its weight in the filled states can be too high.", "These states are calculated without spin–orbit coupling, which would split Se 4p.", "The remaining notes are on the crystal's structure and ground state.", "r²SCAN puts Cu's and Ag's filled d levels too high, so such a compound's gap is typically 0.6 to 1.1 eV too narrow, and can close."], "structure": {"cell": {"a": 10.447, "b": 7.096, "c": 6.952, "beta": 131.37}, "sites": [["Ag", "4c", 0.1927, 0, 0.207], ["Sr", "2a", 0, 0.4992, 0], ["Ge", "2b", 0, 0.0142, 0.5], ["Se", "4c", 0.1662, 0.8131, 0.8604], ["S", "4c", 0.1661, 0.1918, 0.4793]], "relaxed_in": "r²SCAN", "starting_structure": "a calculated one from the Open Quantum Materials Database"}, "values": {"filled_shells": {"Ag 4d": {"electrons_per_atom": 9.8, "centre_eV": -4.43, "lower_mark_eV": -5.6, "upper_mark_eV": -2.8}, "Ge 4s": {"electrons_per_atom": 1.2, "centre_eV": -11.2, "lower_mark_eV": -15.3, "upper_mark_eV": -7.9}, "Ge 4p": {"electrons_per_atom": 2.2, "centre_eV": null, "lower_mark_eV": null, "upper_mark_eV": -3.5}, "Se 4p": {"electrons_per_atom": 4.8, "centre_eV": -3.63, "lower_mark_eV": -6.2, "upper_mark_eV": -1.7}, "S 3p": {"electrons_per_atom": 4.9, "centre_eV": -3.99, "lower_mark_eV": -6.6, "upper_mark_eV": -1.9}}, "shares_within_0.3_eV_of_the_valence_band_top_percent": {"Se 4p": 40, "S 3p": 29, "Ag 4d": 26, "Ge 4p": 1, "the rest": 4}, "shares_within_0.3_eV_of_the_conduction_band_bottom_percent": {"Ge 4s": 21, "Se 4p": 16, "Sr 4d": 14, "S 3p": 13, "Ag 4d": 4, "the rest": 31}, "shares_of_the_highest_filled_state_percent": {"Se 4p": 42, "S 3p": 30, "Ag 4d": 26, "the rest": 2}, "shares_of_the_lowest_empty_state_percent": {"Se 4p": 9, "Ge 4s": 9, "S 3p": 7, "Ag 4d": 5, "Sr 4d": 2, "the rest": 68}}, "ground_state": {"method": "r²SCAN", "program": "our DFT code", "energy_above_hull_meV_per_atom": 8, "magnetic_order": "none"}, "notes_on_the_results": {"notes": ["Part of Ge 4p lies far down, among the s bands, which pull its lower mark down to −14.0 eV, and can pull its centre too, which comes out at −7.46 eV, so neither is given as a value.", "Energies are from the valence-band top, and states are counted down to −12 eV, or −17 for Ge 4s, Ge 4p, Se 4p and S 3p. A shell may have gaps between its marks, so its centre is a mean and needn't be a level. Weight in a distant band can pull a mark far out, and the centre too."]}, "run_times": {"this_property": ["Our DFT code, r²SCAN single point with density of states, 2 runs (8 atoms, 6×6×6 k-mesh, 11×11×11 k-mesh for the density of states): 42 to 52 s each on 16 vCPUs (AMD EPYC).", "Of these, the runs added for the analysis of the shells (methods run: r²SCAN) used 11 vCPU-minutes.", "Of these, the runs added for the analysis of the band edges (methods run: r²SCAN) used 14 vCPU-minutes.", "A calculation may also rest on runs that weren't added for it."]}}